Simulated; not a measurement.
{"material": "BaTiO₃/KNbO₃ on SrTiO₃(001)", "family": "junctions of perovskite oxides", "design": {"substrate": "SrTiO3", "face": "001", "first": "BaTiO3", "second": "KNbO3"}, "junction": "BaTiO₃/KNbO₃ on SrTiO₃(001)", "structure": "perovskite", "substrate": "SrTiO₃", "face": "(001)", "method": {"program": "dft", "version": "0.2.0 for most permittivities and relaxations of superlattices", "settings": "PAW at 520 eV. Each layer is relaxed in r²SCAN as a strained bulk crystal. Its band edges are those of a dielectric-dependent hybrid, which is PBE0 with its share of exact exchange set once to the inverse of the layer's electronic permittivity in r²SCAN. r²SCAN adds the shifts from a finer k-mesh and from spin–orbit coupling. The potentials at the atoms of an r²SCAN superlattice line up the two layers, whose middles are held while the interfaces relax, and the barriers are the mean of its two interfaces'. The superlattice's two columns of octahedra can polarise along the growth in opposite directions, either way round. So its relaxation is continued to forces of 0.01 eV/Å, both as it stands and with the two columns' moves swapped, and the lower in energy is kept."}, "check_against_measurements": {"summary": "The barrier for holes was compared with five measured junctions (Schafranek et al., 2011; Treske et al., 2015; Baniecki et al., 2017; Kim et al., 2019; Hoffmann et al., 2026), which are too few for a verdict. Two of the five are photoemission values that their authors think 0.3 and 0.4 eV too small, and two more junctions were left out since laboratories disagree. Its mean error was 0.58 eV in a value, more than the measured values' mean size of 0.34 eV, and 0.43 eV in a change between two junctions, which beats predicting no change (0.73 eV) only through one of the five. Two barriers calculated as 1.1 eV were measured as 0.16 and 0.30 eV, and one calculated as −0.54 eV as 0.15 eV. HSE06, which hadn't been chosen beforehand, did better on the same five, with 0.37 eV in a value and 0.16 eV in a change. The barrier for electrons did worse than predicting no change, with a mean error of 1.2 eV on six junctions, whose values were derived from valence offsets and gaps, or from tunnelling fits that their authors call underestimates (Kim et al., 2017 and 2019; Cho et al., 2021). Alloys and the gaps are unchecked.", "properties": {"barrier for holes": {"bar": "missed, with too few cases, an error in a change of 0.43 eV, against a bar of 0.35 and 0.73 for predicting no change, and an error in a value of 0.58 eV, against a bar of 0.17", "least_change_taken_as_resolved": "0.75 eV"}}, "failed": {"barrier for electrons": "an error in a change of 0.83 eV, against a bar of 0.13 and 0.27 for predicting no change"}}, "caution": "Some of these results are doubtful; see the notes after them.", "definitions": "The barrier for electrons is the second layer's conduction edge less the first's, and that for holes is the first's valence edge less the second's. Of the four methods, the last is the result, and the only one that the check against measurements speaks of. The substrate only sets the lattice in the plane. Strain is positive under tension, against a lattice that in an alloy is interpolated linearly between calculated ones.", "barriers_from_the_first_layer_into_the_second_eV": {"r²SCAN": {"electrons": -0.346, "holes": 0.192}, "HSE06": {"electrons": -0.502, "holes": 0.174}, "dielectric-dependent hybrid": {"electrons": -0.421, "holes": 0.235}, "that hybrid with spin–orbit coupling": {"electrons": -0.449, "holes": 0.23}}, "calculated_alignment": "staggered (type II)", "layers": [{"material": "BaTiO₃", "is_an_ordered_model_of_an_alloy": false, "strains_along_the_cell_vectors_in_the_plane_percent": [-2.21, -2.21], "principal_strains_in_the_plane_percent": [-2.21, -2.21], "strain_along_the_growth_percent": 1.7, "mean_bonds_A": {"Ti–O": 1.979}, "mean_B_O_B_angles_degrees": {"in the plane": 180.0, "across the plane": 180.0}, "electronic_permittivity_r2scan": 6.0, "share_of_exact_exchange": 0.167, "orbitals_of_the_edges_r2scan": {"valence": {"O 2p": 1.0}, "conduction": {"Ti 3d": 1.0}}, "gap_eV": {"r²SCAN": 2.156, "HSE06": 3.223, "dielectric-dependent hybrid": 3.214, "that hybrid with spin–orbit coupling": 3.203}, "structure_before_relaxing_A": {"symbols": ["O", "O", "O", "O", "O", "O", "O", "O", "O", "O", "O", "O", "Ti", "Ti", "Ti", "Ti", "Ba", "Ba", "Ba", "Ba"], "cell": [[5.524, 0.0, 0.0], [0.0, 5.524, 0.0], [0.0, 0.0, 8.095968]], "positions": [[1.2429, 1.5191, -0.202422], [4.0049, 1.2429, 0.202422], [1.5191, 4.2811, -0.202422], [4.2811, 4.0049, 0.202422], [0.276169, 0.0, 2.023992], [2.485831, 2.762, 2.023992], [1.2429, 1.5191, 4.250406], [4.0049, 1.2429, 3.845562], [1.5191, 4.2811, 4.250406], [4.2811, 4.0049, 3.845562], [-0.276169, 0.0, 6.071976], [3.038169, 2.762, 6.071976], [0.0, 0.0, 0.0], [2.762, 2.762, 0.0], [0.0, 0.0, 4.047984], [2.762, 2.762, 4.047984], [2.762, 0.0, 2.023992], [0.0, 2.762, 2.023992], [2.762, 0.0, 6.071976], [0.0, 2.762, 6.071976]]}, "structure_after_relaxing_A": {"symbols": ["O", "O", "O", "O", "O", "O", "O", "O", "O", "O", "O", "O", "Ti", "Ti", "Ti", "Ti", "Ba", "Ba", "Ba", "Ba"], "cell": [[5.524, 0.0, 0.0], [0.0, 5.524, 0.0], [0.0, 0.0, 8.123792]], "positions": [[1.380992, 1.381013, 8.123798], [4.142992, 1.380987, -5e-06], [1.381008, 4.143013, 8.123798], [4.143008, 4.142987, -5e-06], [5e-06, 1.4e-05, 2.030948], [2.761995, 2.762014, 2.030948], [1.380992, 1.381013, 4.061891], [4.142992, 1.380987, 4.061901], [1.381008, 4.143013, 4.061891], [4.143008, 4.142987, 4.061901], [5.523995, -1.4e-05, 6.092844], [2.762005, 2.761986, 6.092844], [0.0, 0.0, 0.0], [2.762, 2.762, 0.0], [0.0, 0.0, 4.061896], [2.762, 2.762, 4.061896], [2.76201, 2.3e-05, 2.030948], [-1e-05, 2.762023, 2.030948], [2.76199, -2.3e-05, 6.092844], [1e-05, 2.761977, 6.092844]]}}, {"material": "KNbO₃", "is_an_ordered_model_of_an_alloy": false, "strains_along_the_cell_vectors_in_the_plane_percent": [-2.26, -2.26], "principal_strains_in_the_plane_percent": [-2.26, -2.26], "strain_along_the_growth_percent": 0.91, "mean_bonds_A": {"Nb–O": 1.974}, "mean_B_O_B_angles_degrees": {"in the plane": 179.7, "across the plane": 179.9}, "electronic_permittivity_r2scan": 5.63, "share_of_exact_exchange": 0.178, "orbitals_of_the_edges_r2scan": {"valence": {"O 2p": 0.999}, "conduction": {"Nb 4d": 1.0}}, "gap_eV": {"r²SCAN": 2.002, "HSE06": 2.894, "dielectric-dependent hybrid": 3.028, "that hybrid with spin–orbit coupling": 2.983}, "structure_before_relaxing_A": {"symbols": ["O", "O", "O", "O", "O", "O", "O", "O", "O", "O", "O", "O", "Nb", "Nb", "Nb", "Nb", "K", "K", "K", "K"], "cell": [[5.524, 0.0, 0.0], [0.0, 5.524, 0.0], [0.0, 0.0, 8.102603]], "positions": [[1.2429, 1.5191, -0.202594], [4.0049, 1.2429, 0.202594], [1.5191, 4.2811, -0.202594], [4.2811, 4.0049, 0.202594], [0.276161, 0.0, 2.025651], [2.485839, 2.762, 2.025651], [1.2429, 1.5191, 4.253895], [4.0049, 1.2429, 3.848708], [1.5191, 4.2811, 4.253895], [4.2811, 4.0049, 3.848708], [-0.276161, 0.0, 6.076952], [3.038161, 2.762, 6.076952], [0.0, 0.0, 0.0], [2.762, 2.762, 0.0], [0.0, 0.0, 4.051302], [2.762, 2.762, 4.051302], [2.762, 0.0, 2.025651], [0.0, 2.762, 2.025651], [2.762, 0.0, 6.076952], [0.0, 2.762, 6.076952]]}, "structure_after_relaxing_A": {"symbols": ["O", "O", "O", "O", "O", "O", "O", "O", "O", "O", "O", "O", "Nb", "Nb", "Nb", "Nb", "K", "K", "K", "K"], "cell": [[5.524, 0.0, 0.0], [0.0, 5.524, 0.0], [0.0, 0.0, 8.064634]], "positions": [[1.378053, 1.383935, 8.0637], [4.140053, 1.378065, 0.000934], [1.383947, 4.145935, 8.0637], [4.145947, 4.140065, 0.000934], [0.001094, 0.00026, 2.016159], [2.760906, 2.76226, 2.016159], [1.378053, 1.383935, 4.033251], [4.140053, 1.378065, 4.031383], [1.383947, 4.145935, 4.033251], [4.145947, 4.140065, 4.031383], [5.522906, -0.00026, 6.048476], [2.763094, 2.76174, 6.048476], [0.0, -0.0, 0.0], [2.762, 2.762, 0.0], [0.0, -0.0, 4.032317], [2.762, 2.762, 4.032317], [2.762119, 2.6e-05, 2.016159], [-0.000119, 2.762026, 2.016159], [2.761881, -2.6e-05, 6.048476], [0.000119, 2.761974, 6.048476]]}}], "superlattice": {"thicknesses_A": {"BaTiO₃": 22.3, "KNbO₃": 26.2}, "atoms_held": [1, 3, 6, 8, 11, 14, 17, 20, 23, 26, 29, 31, 34, 36, 39, 42, 45, 48, 51, 53, 56, 59, 63, 66, 70, 73, 76, 79, 82, 85, 89, 92, 95, 98, 102, 105, 108, 111, 115, 118], "structure_before_relaxing_A": {"symbols": ["O", "O", "O", "O", "O", "O", "O", "O", "O", "O", "O", "O", "O", "O", "O", "O", "O", "O", "O", "O", "O", "O", "O", "O", "O", "O", "O", "O", "O", "O", "O", "O", "O", "Ti", "Ti", "Ti", "Ti", "Ti", "Ti", "Ti", "Ti", "Ti", "Ti", "Ti", "Ba", "Ba", "Ba", "Ba", "Ba", "Ba", "Ba", "Ba", "Ba", "Ba", "Ba", "O", "O", "O", "O", "O", "O", "O", "O", "O", "O", "O", "O", "O", "O", "O", "O", "O", "O", "O", "O", "O", "O", "O", "O", "O", "O", "O", "O", "O", "O", "O", "O", "O", "O", "O", "O", "O", "O", "O", "Nb", "Nb", "Nb", "Nb", "Nb", "Nb", "Nb", "Nb", "Nb", "Nb", "Nb", "Nb", "Nb", "K", "K", "K", "K", "K", "K", "K", "K", "K", "K", "K", "K", "K"], "cell": [[5.524, 0.0, 0.0], [0.0, 5.524, 0.0], [0.0, 0.0, 48.550488]], "positions": [[1.380992, 1.381013, 6e-06], [1.380992, 1.381013, 8.123798], [1.380992, 1.381013, 16.24759], [4.142992, 1.380987, 8.123787], [4.142992, 1.380987, 16.247579], [1.381008, 4.143013, 6e-06], [1.381008, 4.143013, 8.123798], [1.381008, 4.143013, 16.24759], [4.143008, 4.142987, 8.123787], [4.143008, 4.142987, 16.247579], [5e-06, 1.4e-05, 2.030948], [5e-06, 1.4e-05, 10.15474], [5e-06, 1.4e-05, 18.278532], [2.761995, 2.762014, 2.030948], [2.761995, 2.762014, 10.15474], [2.761995, 2.762014, 18.278532], [1.380992, 1.381013, 4.061891], [1.380992, 1.381013, 12.185683], [1.380992, 1.381013, 20.309475], [4.142992, 1.380987, 4.061901], [4.142992, 1.380987, 12.185693], [4.142992, 1.380987, 20.309485], [1.381008, 4.143013, 4.061891], [1.381008, 4.143013, 12.185683], [1.381008, 4.143013, 20.309475], [4.143008, 4.142987, 4.061901], [4.143008, 4.142987, 12.185693], [4.143008, 4.142987, 20.309485], [5.523995, 5.523986, 6.092844], [5.523995, 5.523986, 14.216636], [2.762005, 2.761986, 6.092844], [2.762005, 2.761986, 14.216636], [2.762005, 2.761986, 22.340428], [0.0, 0.0, -0.0], [0.0, 0.0, 8.123792], [0.0, 0.0, 16.247584], [2.762, 2.762, 8.123792], [2.762, 2.762, 16.247584], [0.0, 0.0, 4.061896], [0.0, 0.0, 12.185688], [0.0, 0.0, 20.30948], [2.762, 2.762, 4.061896], [2.762, 2.762, 12.185688], [2.762, 2.762, 20.30948], [2.76201, 2.3e-05, 2.030948], [2.76201, 2.3e-05, 10.15474], [2.76201, 2.3e-05, 18.278532], [5.52399, 2.762023, 2.030948], [5.52399, 2.762023, 10.15474], [5.52399, 2.762023, 18.278532], [2.76199, 5.523977, 6.092844], [2.76199, 5.523977, 14.216636], [1e-05, 2.761977, 6.092844], [1e-05, 2.761977, 14.216636], [1e-05, 2.761977, 22.340428], [1.378053, 1.383935, 24.355652], [1.378053, 1.383935, 32.420286], [1.378053, 1.383935, 40.48492], [4.140053, 1.378065, 24.35752], [4.140053, 1.378065, 32.422154], [4.140053, 1.378065, 40.486788], [4.140053, 1.378065, 0.000934], [1.383947, 4.145935, 24.355652], [1.383947, 4.145935, 32.420286], [1.383947, 4.145935, 40.48492], [4.145947, 4.140065, 24.35752], [4.145947, 4.140065, 32.422154], [4.145947, 4.140065, 40.486788], [4.145947, 4.140065, 0.000934], [0.001094, 0.00026, 26.372745], [0.001094, 0.00026, 34.437379], [0.001094, 0.00026, 42.502013], [2.760906, 2.76226, 26.372745], [2.760906, 2.76226, 34.437379], [2.760906, 2.76226, 42.502013], [1.378053, 1.383935, 28.389837], [1.378053, 1.383935, 36.454471], [1.378053, 1.383935, 44.519105], [4.140053, 1.378065, 28.387969], [4.140053, 1.378065, 36.452603], [4.140053, 1.378065, 44.517237], [1.383947, 4.145935, 28.389837], [1.383947, 4.145935, 36.454471], [1.383947, 4.145935, 44.519105], [4.145947, 4.140065, 28.387969], [4.145947, 4.140065, 36.452603], [4.145947, 4.140065, 44.517237], [5.522906, 5.52374, 22.340428], [5.522906, 5.52374, 30.405062], [5.522906, 5.52374, 38.469696], [5.522906, 5.52374, 46.53433], [2.763094, 2.76174, 30.405062], [2.763094, 2.76174, 38.469696], [2.763094, 2.76174, 46.53433], [0.0, 0.0, 24.356586], [0.0, 0.0, 32.42122], [0.0, 0.0, 40.485854], [2.762, 2.762, 24.356586], [2.762, 2.762, 32.42122], [2.762, 2.762, 40.485854], [2.762, 2.762, -0.0], [0.0, 0.0, 28.388903], [0.0, 0.0, 36.453537], [0.0, 0.0, 44.518171], [2.762, 2.762, 28.388903], [2.762, 2.762, 36.453537], [2.762, 2.762, 44.518171], [2.762119, 2.6e-05, 26.372745], [2.762119, 2.6e-05, 34.437379], [2.762119, 2.6e-05, 42.502013], [5.523881, 2.762026, 26.372745], [5.523881, 2.762026, 34.437379], [5.523881, 2.762026, 42.502013], [2.761881, 5.523974, 22.340428], [2.761881, 5.523974, 30.405062], [2.761881, 5.523974, 38.469696], [2.761881, 5.523974, 46.53433], [0.000119, 2.761974, 30.405062], [0.000119, 2.761974, 38.469696], [0.000119, 2.761974, 46.53433]]}, "structure_after_relaxing_A": {"symbols": ["O", "O", "O", "O", "O", "O", "O", "O", "O", "O", "O", "O", "O", "O", "O", "O", "O", "O", "O", "O", "O", "O", "O", "O", "O", "O", "O", "O", "O", "O", "O", "O", "O", "Ti", "Ti", "Ti", "Ti", "Ti", "Ti", "Ti", "Ti", "Ti", "Ti", "Ti", "Ba", "Ba", "Ba", "Ba", "Ba", "Ba", "Ba", "Ba", "Ba", "Ba", "Ba", "O", "O", "O", "O", "O", "O", "O", "O", "O", "O", "O", "O", "O", "O", "O", "O", "O", "O", "O", "O", "O", "O", "O", "O", "O", "O", "O", "O", "O", "O", "O", "O", "O", "O", "O", "O", "O", "O", "O", "Nb", "Nb", "Nb", "Nb", "Nb", "Nb", "Nb", "Nb", "Nb", "Nb", "Nb", "Nb", "Nb", "K", "K", "K", "K", "K", "K", "K", "K", "K", "K", "K", "K", "K"], "cell": [[5.524, 0, 0], [0, 5.524, 0], [0, 0, 48.550488]], "positions": [[1.374265, 1.371892, 0.064404], [1.380992, 1.381013, 8.123798], [1.39025, 1.407566, 16.241391], [4.142992, 1.380987, 8.123787], [4.133262, 1.407464, 16.241229], [1.373848, 4.146107, 0.064894], [1.381008, 4.143013, 8.123798], [1.387351, 4.155356, 16.242253], [4.143008, 4.142987, 8.123787], [4.13623, 4.155243, 16.242324], [5.523697, 5.521636, 2.021911], [5e-06, 1.4e-05, 10.15474], [-8e-06, 0.008928, 18.223404], [2.76157, 2.758318, 2.124111], [2.761995, 2.762014, 10.15474], [2.762019, 2.769823, 18.311123], [1.374169, 1.361994, 4.092276], [1.380992, 1.381013, 12.185683], [1.375761, 1.421178, 20.295459], [4.149219, 1.362038, 4.092298], [4.142992, 1.380987, 12.185693], [4.148635, 1.421386, 20.295494], [1.376428, 4.134907, 4.092437], [1.381008, 4.143013, 12.185683], [1.36633, 4.168837, 20.298565], [4.147004, 4.134808, 4.092416], [4.143008, 4.142987, 12.185693], [4.157857, 4.168892, 20.298484], [5.523917, 5.521925, 6.096434], [5.523995, 5.523986, 14.216636], [2.761905, 2.759414, 6.130576], [2.762005, 2.761986, 14.216636], [2.761957, 2.770674, 22.397971], [5.525933, 5.528044, 48.632878], [0, 0, 8.123792], [5.524466, -0.031157, 16.289721], [2.762, 2.762, 8.123792], [2.762425, 2.733292, 16.184059], [0.000309, 0.020107, 4.134894], [0, 0, 12.185688], [0.00013, 5.47118, 20.377483], [2.762285, 2.783348, 4.055528], [2.762, 2.762, 12.185688], [2.762142, 2.708633, 20.208094], [2.762304, 0.002924, 2.077144], [2.76201, 2.3e-05, 10.15474], [2.762145, 5.511529, 18.290176], [5.524051, 2.764787, 2.077206], [5.52399, 2.762023, 10.15474], [5.52409, 2.75235, 18.264834], [2.76202, 0.002318, 6.113247], [2.76199, 5.523977, 14.216636], [5.523988, 2.76478, 6.113265], [1e-05, 2.761977, 14.216636], [0.000415, 2.748677, 22.240824], [1.357704, 1.412893, 24.365878], [1.378053, 1.383935, 32.420286], [1.398904, 1.363401, 40.489799], [4.165119, 1.411884, 24.365944], [4.140053, 1.378065, 32.422154], [4.119843, 1.360932, 40.489974], [4.147798, 1.372021, 0.064379], [1.382285, 4.15856, 24.36472], [1.383947, 4.145935, 32.420286], [1.373664, 4.107964, 40.488798], [4.140305, 4.159313, 24.364715], [4.145947, 4.140065, 32.422154], [4.146178, 4.10986, 40.490306], [4.148413, 4.145903, 0.064427], [5.524416, 0.006255, 26.366849], [0.001094, 0.00026, 34.437379], [-0.002465, 5.519721, 42.476336], [2.761899, 2.769838, 26.408697], [2.760906, 2.76226, 34.437379], [2.759841, 2.75893, 42.514043], [1.362483, 1.407404, 28.398748], [1.378053, 1.383935, 36.454471], [1.360425, 1.391802, 44.533794], [4.160313, 1.404988, 28.398254], [4.140053, 1.378065, 36.452603], [4.11689, 1.369668, 44.533337], [1.392531, 4.177836, 28.397926], [1.383947, 4.145935, 36.454471], [1.359891, 4.127504, 44.534555], [4.133661, 4.175438, 28.397459], [4.145947, 4.140065, 36.452603], [4.118418, 4.148977, 44.533542], [5.524101, 0.005798, 22.343141], [5.523484, 0.003674, 30.406055], [5.522906, 5.52374, 38.469696], [-0.001712, -0.001663, 46.548239], [2.762633, 2.767134, 30.419438], [2.763094, 2.76174, 38.469696], [2.758798, 2.760131, 46.562862], [0.001138, 5.493741, 24.418621], [0, 0, 32.42122], [5.528011, 0.038135, 40.558614], [2.763012, 2.731776, 24.308094], [2.762, 2.762, 32.42122], [2.766023, 2.796998, 40.407851], [2.763078, 2.764756, 48.42979], [-1.9e-05, 5.477606, 28.438758], [0, 0, 36.453537], [0.032333, 5.525559, 44.662706], [2.761906, 2.713685, 28.362969], [2.762, 2.762, 36.453537], [2.793567, 2.763513, 44.399418], [2.762389, -0.012684, 26.387373], [2.762119, 2.6e-05, 34.437379], [2.765576, 5.52819, 42.503756], [5.523982, 2.750599, 26.40011], [5.523881, 2.762026, 34.437379], [0.007806, 2.769232, 42.503895], [2.762532, 5.513583, 22.249569], [2.762044, -0.006884, 30.415006], [2.761881, 5.523974, 38.469696], [2.770055, 5.523942, 46.566836], [-1e-06, 2.753813, 30.415442], [0.000119, 2.761974, 38.469696], [5.526612, 2.762035, 46.566793]]}}, "notes_on_the_results": {"warnings": "An alloy is one small ordered cell, the interfaces are undoped, and the atoms don't vibrate. Whether a layer could be grown, or would relax its strain, separate or take another structure, is untested. Each bulk layer keeps a centre of inversion, so a ferroelectric is calculated unpolarised. The superlattice's free planes can polarise. In five junctions with a titanate, barring their moves in the plane changed the r²SCAN line-up by up to 0.05 eV. Relaxed in the DFT code's r²SCAN, eleven alloys' lattice constants lay from 0.1% below to 0.8% above the interpolated ones, so an alloy's strains can be out by that much. Two B cations in equal amounts are in rock-salt order, whose gap may be far from a random alloy's. The layers share an AO plane at one interface and a BO₂ plane at the other, and the barriers are the mean of the two. Those planes leave no charge even where the cations' valences differ, so any electron gas is left out. In r²SCAN this superlattice's other arrangement of its columns is only 0.016 eV higher, and gives barriers that differ by 0.17 eV (6% of the narrower gap)."}, "run_times": ["r²SCAN relaxation of a strained layer in the DFT code, 4 runs (20 atoms): 18 to 36 s each on 16 vCPUs (AMD EPYC, Intel Xeon).", "r²SCAN bands and permittivity of a strained layer in the DFT code, 2 runs (20 atoms): 29 to 104 s each on 16 vCPUs (AMD EPYC, Intel Xeon).", "r²SCAN, HSE06, dielectric-dependent hybrid and spin–orbit levels of a strained layer in the DFT code, 2 runs (20 atoms): 61 to 104 s each on 16 vCPUs (AMD EPYC).", "r²SCAN relaxation of the superlattice (120 atoms): 328 s on 16 vCPUs (Intel Xeon).", "further r²SCAN relaxation of the superlattice, with the first relaxation's settings but an f_tol of 0.01 eV/Å, 2 runs (120 atoms): 334 to 516 s each on 16 vCPUs (Intel Xeon)."]}